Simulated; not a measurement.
{"formula": "RbLaCu2F8", "space_group": "I422", "property": "a calculation that gave no result", "of": {"calculation": "magnetocrystalline anisotropy", "settings": {"functional": "r2SCAN", "self-consistent": false}}, "method": {"name": "magnetocrystalline anisotropy, for the crystal as relaxed in r²SCAN+U (U = 3 eV on Cu)", "program": "dft"}, "notes": ["The remaining notes are on the crystal's structure and ground state.", "In our tests on five chlorides and bromides, the gap in r²SCAN with a U was up to 1.5 eV too narrow. We have tested no fluoride, whose gap may be several eV too narrow.", "r²SCAN+U can choose the wrong magnetic order, or give one to a crystal that really has none."], "caution": "The crystal's structure or ground state is in some doubt; see the notes after the results.", "structure": {"cell": {"a": 5.915, "c": 10.634}, "sites": [["Rb", "2a", 0, 0, 0], ["La", "2b", 0, 0, 0.5], ["Cu", "4d", 0, 0.5, 0.25], ["F", "16k", 0.1357, 0.3126, 0.6275]], "relaxed_in": "r²SCAN+U (U = 3 eV on Cu)", "starting_structure": "a calculated one, made by putting other elements into a structure from the Materials Project or the Crystallography Open Database and relaxing it with the learned potential PET-OMat"}, "ground_state": {"method": "r²SCAN+U", "program": "dft", "energy_above_hull_meV_per_atom": 47, "magnetic_order": "antiferromagnetic", "kind_of_order_is_decided_in_this_method": false}, "notes_on_the_results": {"notes": ["The anisotropy is not settled, since the spins' response to spin–orbit coupling could not be solved in second variation. Self-consistent runs, which don't need that response, weren't made.", "The remaining notes are on the crystal's structure and ground state.", "The magnetic order is undecided, since the lowest states are too close to rank with confidence.", "The gap depends on the order: in r²SCAN+U and on the same k-points, another state, with a net moment of 2.0 μB per formula unit, has a gap that is 0.21 eV narrower."]}, "run_times": {"this_calculation": ["r²SCAN single point with force-theorem magnetic anisotropy, stopped by an error (24 atoms, 32 k-points, spin-polarised): 88 s on 16 vCPUs (Intel Xeon).", "r²SCAN single point (24 atoms, 32 k-points, spin-polarised): 45 s on 4 vCPUs (AMD EPYC).", "pymatgen, Ewald sums of magnetic dipoles: 1 s on 4 vCPUs (AMD EPYC).", "Together these used 27 vCPU-minutes."]}}